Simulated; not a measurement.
{"material": "amorphous SiO₂/largely crystalline HfO₂ with an oxide layer of 50% Li and 50% Nb", "family": "dipole layers between amorphous silica and largely crystalline hafnia", "design": {"dopant": "Li", "codopant": "Nb", "share": 50}, "added_cations_1e14_per_cm2": {"Li": 3.63, "Nb": 3.63}, "method": "Learned potentials made this structure. NEP89 quenched the two films, and PET-MAD relaxed them, and then, with every mass set to 25 u, melted the middle of the stack at 5000 K, held it at 3200 K for 4.5 ps, cooled it to 1400 K in 9 ps and then to 100 K, and relaxed it. r²SCAN at 500 eV (PAW, Γ point, dipole correction) then relaxed it for up to 12 steps, towards 0.12 eV/Å. Atoms tagged 0 stayed where the potentials put them, and those tagged 2 moved as one body. The undoped stacks' and crystalline oxides' values were calculated beforehand in the DFT code, with the same PAW files. A threshold shift is the vacuum step of a blank, which is the same stack with a layer of HfO₂, less this stack's.", "check_against_measurements": "This method missed its check: for six elements, differences between mean shifts were 0.32 V off, where 0.25 was allowed and predicting no change gives 0.44. That supports a large change's direction, and not its size. The other quantities are unchecked. No measured shift was compared for Li. No measured shift was compared for Nb.", "limits": "There is no silicon channel, gate metal or fixed charge, and the layer was put at the interface by hand. The potentials have no explicit long-range electrostatics. PET-MAD's energies favour large dipoles more than r²SCAN's do, so it probably exaggerates differences between layers. The slab's free faces can set its gap. The melt's height is fixed by an assumed volume for each oxide, which the added thickness mostly repeats.", "note": "This is one small glass. Its step scatters from glass to glass by 0.6 to 1.2 V, depending on the layer, so only the mean of many is a prediction. A state's shares are as the DFT code divides it among the atoms, and another division would give other shares.", "zero_of_the_shifts": "The blank only adds HfO₂ to HfO₂, which should shift nothing, yet its vacuum step lies 0.26 ± 0.05 V from that of the stack with no layer, for an unknown cause. So the zero of these shifts is unsure by about that much, and those from the blank were mostly more negative than the measured ones.", "threshold_shift_of_all_cells_V": {"mean": -0.575, "standard_error": 0.079, "cells": 125, "mean_from_the_stack_with_no_layer": -0.315}, "r2SCAN": {"vacuum_step_hafnia_less_silica_eV": -0.963, "slab_gap_eV": 3.481, "highest_filled_state_shares": {"O": 0.95, "Si": 0.0, "Hf": 0.05, "Li": 0.0, "Nb": 0.0}, "lowest_empty_state_shares": {"O": 0.33, "Si": 0.01, "Hf": 0.01, "Li": 0.01, "Nb": 0.64}, "threshold_shift_V": -0.127, "largest_force_left_eV_per_angstrom": 0.107, "dopants": {"Li": {"effective_coordination_number": 3.47, "oxygen_bond_angstrom": 2.044, "share_of_its_oxygens_on_Si": 0.21, "share_of_its_oxygens_on_Hf": 0.86}, "Nb": {"effective_coordination_number": 4.99, "oxygen_bond_angstrom": 1.943, "share_of_its_oxygens_on_Si": 0.37, "share_of_its_oxygens_on_Hf": 0.53}}, "Si_O_Si_bridges": 42, "oxygens_on_one_Si": 12, "O_O_bonds": 0}, "structure_from_the_learned_potentials": {"cell_angstrom": [10.5, 10.5, 29.0], "elements": "O O O Si O O Si Si O O O O O O Si O O Si Si O O O Si O O Si Si Si Si O O O Si Si O O O O O O O O O Si O Si O O O O O O Si Si Si O Si O Si O Si O O Si O Si Si O O O O O O O Hf Hf O O O Hf O O O Hf O Hf Hf O O O O Hf O Hf O O Hf O Hf O Hf O O Hf O Hf O O O O O O Hf O O O O Hf Hf Hf O O O O O Hf O Hf O O O Hf Hf Hf O O Hf O Hf O O O O O O O O O O O O O Li Nb Li O O O Nb Li Nb Li Nb O", "tags": "01010100010011000111100111110000001010000111001100110011100000001111001121211112211112222111111121111222212212222111221122211112121121122122112111111111111111111111", "positions_angstrom": [[1.491, 1.993, 9.03], [2.199, 4.176, 10.503], [9.067, 2.102, 5.524], [5.214, 0.113, 13.301], [9.126, 8.83, 7.682], [5.724, 6.561, 13.203], [10.117, 4.784, 8.406], [3.852, 3.66, 6.693], [1.049, 8.034, 7.748], [5.023, 8.583, 10.36], [8.272, 7.332, 5.681], [5.706, 0.946, 8.251], [7.235, 2.133, 9.95], [0.194, 10.211, 9.302], [5.2, 6.271, 7.308], [8.322, 10.027, 5.486], [3.523, 3.583, 8.253], [0.518, 1.121, 10.028], [1.06, 3.067, 13.792], [0.308, 1.628, 14.052], [7.278, 7.548, 11.239], [2.605, 4.09, 5.781], [10.39, 8.672, 8.684], [1.424, 0.906, 11.459], [6.932, 6.812, 15.582], [8.335, 2.812, 10.917], [6.488, 8.956, 10.935], [0.863, 4.74, 11.215], [1.323, 4.971, 6.155], [8.034, 4.657, 5.878], [4.728, 7.453, 6.302], [4.507, 6.543, 8.755], [7.152, 0.854, 9.002], [3.943, 8.838, 6.598], [2.57, 7.742, 10.308], [4.949, 4.838, 6.603], [10.297, 4.765, 9.99], [9.481, 3.463, 7.702], [6.614, 1.457, 5.805], [8.233, 0.871, 7.783], [0.058, 4.29, 5.416], [7.245, 9.959, 9.87], [2.539, 2.589, 13.173], [3.902, 7.917, 9.424], [1.112, 4.947, 7.783], [1.286, 8.006, 6.136], [9.74, 2.03, 10.473], [3.604, 2.122, 10.6], [4.82, 10.1, 6.171], [6.773, 6.34, 7.569], [8.038, 4.431, 10.82], [10.409, 7.787, 10.036], [9.26, 3.594, 6.085], [5.319, 1.043, 6.661], [2.717, 2.999, 9.512], [1.032, 8.767, 12.277], [2.89, 1.568, 11.938], [9.29, 6.03, 7.766], [9.034, 8.709, 6.057], [0.013, 8.662, 5.408], [8.076, 6.075, 6.685], [2.578, 8.879, 5.747], [1.52, 6.485, 5.658], [8.101, 0.973, 6.16], [6.23, 9.877, 12.276], [1.156, 7.683, 11.104], [5.61, 6.209, 14.778], [1.063, 6.222, 11.786], [3.565, 8.89, 8.177], [4.25, 2.17, 6.265], [3.723, 0.343, 12.612], [8.048, 2.435, 12.467], [6.894, 5.327, 22.886], [9.793, 9.937, 14.544], [4.182, 5.564, 22.986], [4.37, 9.138, 19.242], [8.124, 7.229, 18.682], [2.679, 0.655, 19.563], [2.778, 2.729, 17.14], [4.299, 1.662, 23.025], [8.206, 0.213, 23.028], [5.446, 2.197, 17.199], [7.912, 5.067, 17.473], [9.403, 8.793, 19.217], [0.098, 5.751, 17.641], [6.964, 7.255, 22.199], [1.4, 3.52, 21.417], [5.26, 7.277, 23.419], [10.48, 3.444, 23.005], [7.578, 0.148, 15.786], [2.526, 3.726, 19.624], [1.222, 3.972, 17.252], [2.272, 9.577, 15.073], [3.894, 8.95, 16.057], [8.296, 1.301, 20.656], [10.22, 1.137, 16.941], [9.556, 9.035, 22.821], [10.235, 3.389, 18.542], [3.952, 5.27, 19.218], [0.08, 7.118, 19.813], [9.529, 1.467, 19.009], [8.023, 8.013, 23.592], [8.309, 6.137, 21.055], [9.172, 5.064, 22.58], [5.689, 1.911, 21.592], [3.795, 1.953, 18.625], [2.713, 2.071, 21.944], [4.892, 5.351, 21.171], [0.177, 10.323, 19.589], [2.328, 4.977, 22.423], [2.977, 10.453, 23.185], [8.481, 8.968, 21.11], [6.384, 3.833, 21.438], [5.724, 4.529, 14.943], [3.249, 9.187, 20.899], [7.84, 1.984, 17.924], [10.255, 6.724, 23.065], [4.172, 8.891, 22.655], [6.48, 6.856, 17.619], [6.489, 0.369, 17.552], [4.629, 3.612, 23.5], [5.49, 10.472, 23.146], [8.017, 3.251, 22.484], [0.409, 3.866, 12.511], [0.305, 8.465, 17.677], [9.156, 5.426, 19.203], [5.299, 5.13, 17.643], [9.383, 1.756, 22.362], [5.973, 4.134, 12.302], [0.204, 0.307, 22.973], [7.628, 4.043, 19.848], [6.674, 3.594, 18.09], [6.826, 0.071, 21.52], [1.02, 10.126, 13.691], [5.028, 7.19, 19.09], [2.875, 7.305, 22.881], [1.686, 0.175, 21.452], [4.223, 0.014, 17.488], [1.292, 6.782, 21.674], [5.797, 8.726, 21.252], [0.289, 1.894, 20.848], [10.474, 4.941, 20.934], [0.834, 8.751, 21.788], [2.883, 8.389, 17.863], [5.708, 1.625, 13.74], [8.066, 5.201, 13.489], [1.03, 3.857, 15.206], [2.476, 6.58, 19.945], [8.244, 10.144, 18.432], [5.946, 8.806, 17.196], [5.741, 0.181, 19.519], [5.125, 9.718, 14.628], [6.906, 8.885, 15.267], [6.782, 3.179, 13.732], [1.413, 10.106, 18.051], [5.11, 3.406, 19.514], [8.214, 2.738, 15.06], [2.558, 5.541, 17.587], [9.171, 1.059, 15.441], [8.262, 5.337, 15.546], [7.116, 5.702, 12.045], [4.388, 3.557, 16.131], [1.401, 7.063, 18.299], [4.397, 7.024, 15.525]]}, "structure_after_r2SCAN": {"cell_angstrom": [10.5, 10.5, 29.0], "elements": "O O O Si O O Si Si O O O O O O Si O O Si Si O O O Si O O Si Si Si Si O O O Si Si O O O O O O O O O Si O Si O O O O O O Si Si Si O Si O Si O Si O O Si O Si Si O O O O O O O Hf Hf O O O Hf O O O Hf O Hf Hf O O O O Hf O Hf O O Hf O Hf O Hf O O Hf O Hf O O O O O O Hf O O O O Hf Hf Hf O O O O O Hf O Hf O O O Hf Hf Hf O O Hf O Hf O O O O O O O O O O O O O Li Nb Li O O O Nb Li Nb Li Nb O", "tags": "01010100010011000111100111110000001010000111001100110011100000001111001121211112211112222111111121111222212212222111221122211112121121122122112111111111111111111111", "positions_angstrom": [[1.491, 1.993, 9.03], [2.255, 4.186, 10.484], [9.067, 2.102, 5.524], [5.173, 0.009, 13.136], [9.126, 8.83, 7.682], [5.582, 6.417, 12.848], [10.117, 4.784, 8.406], [3.852, 3.66, 6.693], [1.049, 8.034, 7.748], [5.036, 8.59, 10.314], [8.272, 7.332, 5.681], [5.706, 0.946, 8.251], [7.185, 2.134, 9.924], [0.206, 10.192, 9.266], [5.2, 6.271, 7.308], [8.322, 10.027, 5.486], [3.523, 3.583, 8.253], [0.504, 1.105, 9.975], [0.99, 2.964, 13.681], [0.143, 1.583, 13.888], [7.307, 7.507, 11.092], [2.605, 4.09, 5.781], [10.39, 8.672, 8.684], [1.381, 0.858, 11.398], [6.718, 6.633, 15.228], [8.343, 2.8, 10.82], [6.523, 8.917, 10.849], [0.905, 4.721, 11.18], [1.323, 4.971, 6.155], [8.034, 4.657, 5.878], [4.728, 7.453, 6.302], [4.507, 6.543, 8.755], [7.152, 0.854, 9.002], [3.943, 8.838, 6.598], [2.572, 7.701, 10.284], [4.949, 4.838, 6.603], [10.341, 4.757, 9.971], [9.481, 3.463, 7.702], [6.614, 1.457, 5.805], [8.233, 0.871, 7.783], [0.058, 4.29, 5.416], [7.282, 9.942, 9.818], [2.491, 2.418, 13.145], [3.9, 7.912, 9.416], [1.112, 4.947, 7.783], [1.286, 8.006, 6.136], [9.713, 1.996, 10.357], [3.595, 2.08, 10.566], [4.82, 10.1, 6.171], [6.773, 6.34, 7.569], [8.078, 4.405, 10.628], [10.399, 7.739, 9.997], [9.26, 3.594, 6.085], [5.319, 1.043, 6.661], [2.726, 2.987, 9.505], [0.988, 8.744, 12.17], [2.87, 1.463, 11.867], [9.29, 6.03, 7.766], [9.034, 8.709, 6.057], [0.013, 8.662, 5.408], [8.076, 6.075, 6.685], [2.578, 8.879, 5.747], [1.52, 6.485, 5.658], [8.101, 0.973, 6.16], [6.291, 9.8, 12.208], [1.15, 7.629, 11.055], [5.394, 6.052, 14.416], [1.076, 6.191, 11.779], [3.565, 8.89, 8.177], [4.25, 2.17, 6.265], [3.706, 0.194, 12.41], [8.082, 2.402, 12.357], [6.692, 5.078, 22.484], [9.595, 9.878, 14.24], [3.98, 5.315, 22.584], [4.238, 8.87, 18.892], [7.984, 6.996, 18.273], [2.462, 0.446, 19.156], [2.636, 2.449, 16.728], [4.097, 1.412, 22.623], [8.004, -0.037, 22.626], [5.299, 1.942, 16.771], [7.743, 4.842, 17.074], [9.231, 8.557, 18.827], [-0.049, 5.506, 17.318], [6.762, 7.005, 21.797], [1.198, 3.271, 21.015], [5.058, 7.028, 23.017], [10.278, 3.195, 22.603], [7.405, -0.044, 15.41], [2.245, 3.529, 19.133], [1.136, 3.742, 17.101], [2.092, 9.518, 14.895], [3.71, 8.752, 15.742], [8.086, 1.059, 20.263], [10.109, 0.907, 16.638], [9.354, 8.785, 22.419], [10.013, 3.169, 18.224], [3.805, 5.051, 18.804], [-0.103, 6.891, 19.44], [9.348, 1.229, 18.651], [7.82, 7.763, 23.19], [8.107, 5.888, 20.653], [8.97, 4.814, 22.178], [5.487, 1.661, 21.19], [3.646, 1.665, 18.199], [2.511, 1.821, 21.542], [4.69, 5.102, 20.769], [-0.004, 10.075, 19.236], [2.126, 4.727, 22.021], [2.775, 10.204, 22.783], [8.279, 8.718, 20.708], [6.182, 3.583, 21.036], [5.49, 4.382, 14.575], [3.06, 8.965, 20.496], [7.7, 1.743, 17.491], [10.053, 6.474, 22.663], [3.97, 8.642, 22.253], [6.325, 6.614, 17.261], [6.331, 0.124, 17.169], [4.427, 3.362, 23.098], [5.288, 10.222, 22.744], [7.815, 3.002, 22.082], [0.411, 3.781, 12.393], [0.15, 8.232, 17.293], [8.98, 5.172, 18.823], [5.142, 4.902, 17.24], [9.181, 1.507, 21.96], [5.965, 4.026, 11.985], [0.002, 0.057, 22.571], [7.415, 3.796, 19.435], [6.508, 3.355, 17.656], [6.624, -0.178, 21.118], [0.862, 10.116, 13.531], [4.886, 6.919, 18.732], [2.673, 7.055, 22.479], [1.484, -0.075, 21.05], [4.074, -0.216, 17.16], [1.09, 6.532, 21.272], [5.595, 8.476, 20.85], [0.087, 1.657, 20.455], [10.286, 4.704, 20.543], [0.632, 8.501, 21.386], [2.751, 8.153, 17.527], [5.618, 1.54, 13.512], [7.958, 5.127, 13.283], [0.942, 3.777, 15.047], [2.313, 6.352, 19.57], [8.082, 9.907, 18.036], [5.766, 8.561, 16.868], [5.581, -0.051, 19.146], [5.002, 9.592, 14.428], [6.755, 8.675, 14.93], [6.669, 3.111, 13.49], [1.242, 9.904, 17.696], [4.893, 3.165, 19.085], [8.014, 2.668, 14.881], [2.429, 5.371, 17.214], [8.968, 0.964, 15.203], [8.248, 5.277, 15.254], [7.074, 5.639, 11.808], [4.156, 3.16, 15.644], [1.238, 6.84, 17.938], [4.156, 6.853, 15.099]]}, "run_times": ["melt and quench of 2 cells with the learned potential PET-MAD, 64 runs (164 atoms): 2,127 to 5,883 s each on 4 vCPUs (AMD EPYC, Intel Xeon).", "r²SCAN relaxation, 125 runs (164 atoms): 100 to 627 s each on 16 vCPUs (AMD EPYC, Intel Xeon).", "HSE06 single point, 4 runs (164 atoms): 667 to 823 s each on 16 vCPUs (AMD EPYC, Intel Xeon)."]}